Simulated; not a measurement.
{"series": "A molecule breaks one of a surface atom's bonds (the etchant: HF; the proton's relay: a group of the surface; the surface: amorphous SiO₂ with 1.4 free OH per nm²; the site: 1; the atom's end groups at first: F; the kind of bond: one to the solid; the earlier steps' gas: HF)", "what_changes": "the number of earlier steps on that atom", "about": "These values are gathered from the members' own records, and the series may have further members that aren't given here. A pair of members is compared in the methods that have both. The methods disagree on it if two put it in opposite orders, each by more than any stated margin, and it's otherwise too close to tell if one is within that margin. Signs are counted likewise. A percentage is null where the mean size is within the margin. Agreement between methods doesn't show that they're right.", "quantities": [{"quantity": "the adsorption energy, in eV", "methods_and_checks": ["Plane-wave PAW DFT on slabs in VASP 6.6.1, with no zero-point terms. A learned potential proposed the structures, r²SCAN+rVV10 converged them, and any other method is a single point on those. Where 17 saddles from the same search were set against experiments, mostly for small molecules on silicon and metals, r²SCAN+rVV10's energy from the gas was off by 0.38 eV on average (70% of their mean size), and too low in 16. Against seven measured activation energies of eliminations from silanes, halodisilanes and germanes in the gas, r²SCAN+rVV10 with zero-point terms was off by 0.18 eV on average (8%), and missed our mark on the changes between like reactions (0.28 eV off, or about 100% of their mean size). On those molecules ωB97M-V (7%) and CCSD(T) (5%) met our marks. The highest step of one atom's removal didn't predict the measured activation energies of eight whole etches of Si and SiO₂, and missed our mark. Three of those, all by halogens or their atoms, had a stage for which no path to a stable product was found, and the other five were off by 0.8 eV on average (about 80%). These checks, and any counts of repeated searches, are from calculations in our DFT code, another code. The quickest 26 of 28 steps that were searched afresh in both codes had the same sort of outcome, though in one a search found only a part of the path. Their r²SCAN+rVV10 barriers and other energies differed by a mean 0.018 eV (under 2%), and by at most 0.05 eV but for two reaction energies (0.13 and 0.28 eV), whose searches probably found different products. The other 2 weren't compared. RPBE has no dispersion term, so can put a state that dispersion binds, as it does a large adsorbed molecule, far too high. The methods' agreement is therefore also counted without it. A value “on a cluster” is a hybrid's on the slab, corrected to the named method on a cluster that is cut from it, and so isn't independent of that hybrid's."], "members": [{"member": "0, (*O)₃SiF, bond to *O (a back bond)", "note": "Its own record lists a doubt.", "r²SCAN+rVV10": -0.45, "HSE06-D3(BJ)": -0.38, "rev-vdW-DF2": -0.39, "RPBE": -0.1, "ωB97M-V on a cluster": -0.38}, {"member": "1, (*O)₂SiF₂, bond to *O (a back bond)", "note": "Its own record lists a doubt.", "r²SCAN+rVV10": -0.56, "HSE06-D3(BJ)": -0.45, "rev-vdW-DF2": -0.48, "RPBE": 0.05, "ωB97M-V on a cluster": -0.43}, {"member": "2, (*O)SiF₃, bond to *O (a back bond)", "note": "Its own record lists a doubt. Its path starts with one bond already parted, for which no saddle was located.", "r²SCAN+rVV10": -0.56, "HSE06-D3(BJ)": -0.45, "rev-vdW-DF2": -0.48, "RPBE": -0.13}], "agreement": {"margin": 0.03, "all methods but RPBE and ωB97M-V on a cluster": {"on_each_member's_sign": {"agree": 3, "disagree": 0}, "on_each_pair's_order": {"agree": 2, "disagree": 0, "too_close_to_tell": 1}}, "all methods": {"on_each_member's_sign": {"agree": 2, "disagree": 1}, "on_each_pair's_order": {"agree": 0, "disagree": 1, "too_close_to_tell": 2}}, "HSE06-D3(BJ) against r²SCAN+rVV10": {"on_each_member's_sign": {"agree": 3, "disagree": 0}, "on_each_pair's_order": {"agree": 2, "disagree": 0, "too_close_to_tell": 1}, "mean_difference": 0.0967, "mean_absolute_difference_as_percent_of_the_mean_size": 18.5, "mean_absolute_difference_in_changes_between_members_as_percent_of_their_mean_size": 36.4}, "rev-vdW-DF2 against r²SCAN+rVV10": {"on_each_member's_sign": {"agree": 3, "disagree": 0}, "on_each_pair's_order": {"agree": 2, "disagree": 0, "too_close_to_tell": 1}, "mean_difference": 0.0733, "mean_absolute_difference_as_percent_of_the_mean_size": 14.0, "mean_absolute_difference_in_changes_between_members_as_percent_of_their_mean_size": 18.2}, "RPBE against r²SCAN+rVV10": {"on_each_member's_sign": {"agree": 2, "disagree": 1}, "on_each_pair's_order": {"agree": 0, "disagree": 1, "too_close_to_tell": 2}, "mean_difference": 0.463, "mean_absolute_difference_as_percent_of_the_mean_size": 88.5, "mean_absolute_difference_in_changes_between_members_as_percent_of_their_mean_size": 236.4}, "ωB97M-V on a cluster against r²SCAN+rVV10": {"on_each_member's_sign": {"agree": 2, "disagree": 0}, "on_each_pair's_order": {"agree": 1, "disagree": 0}, "mean_difference": 0.1, "mean_absolute_difference_as_percent_of_the_mean_size": 19.8, "mean_absolute_difference_in_changes_between_members_as_percent_of_their_mean_size": 54.5}}}, {"quantity": "the reaction energy, in eV", "methods_and_checks": ["Plane-wave PAW DFT on slabs in VASP 6.6.1, with no zero-point terms. A learned potential proposed the structures, r²SCAN+rVV10 converged them, and any other method is a single point on those. Where 17 saddles from the same search were set against experiments, mostly for small molecules on silicon and metals, r²SCAN+rVV10's energy from the gas was off by 0.38 eV on average (70% of their mean size), and too low in 16. Against seven measured activation energies of eliminations from silanes, halodisilanes and germanes in the gas, r²SCAN+rVV10 with zero-point terms was off by 0.18 eV on average (8%), and missed our mark on the changes between like reactions (0.28 eV off, or about 100% of their mean size). On those molecules ωB97M-V (7%) and CCSD(T) (5%) met our marks. The highest step of one atom's removal didn't predict the measured activation energies of eight whole etches of Si and SiO₂, and missed our mark. Three of those, all by halogens or their atoms, had a stage for which no path to a stable product was found, and the other five were off by 0.8 eV on average (about 80%). These checks, and any counts of repeated searches, are from calculations in our DFT code, another code. The quickest 26 of 28 steps that were searched afresh in both codes had the same sort of outcome, though in one a search found only a part of the path. Their r²SCAN+rVV10 barriers and other energies differed by a mean 0.018 eV (under 2%), and by at most 0.05 eV but for two reaction energies (0.13 and 0.28 eV), whose searches probably found different products. The other 2 weren't compared. RPBE has no dispersion term, so can put a state that dispersion binds, as it does a large adsorbed molecule, far too high. The methods' agreement is therefore also counted without it. A value “on a cluster” is a hybrid's on the slab, corrected to the named method on a cluster that is cut from it, and so isn't independent of that hybrid's."], "members": [{"member": "0, (*O)₃SiF, bond to *O (a back bond)", "note": "Its own record lists a doubt. It's to the lowest product found, which is at another bond or site than the path. The path's own is -1.28 eV in r²SCAN+rVV10.", "r²SCAN+rVV10": -2.01, "HSE06-D3(BJ)": -1.93, "rev-vdW-DF2": -1.69, "RPBE": -1.38}, {"member": "1, (*O)₂SiF₂, bond to *O (a back bond)", "note": "Its own record lists a doubt.", "r²SCAN+rVV10": -0.89, "HSE06-D3(BJ)": -0.83, "rev-vdW-DF2": -0.84, "RPBE": -0.66, "ωB97M-V on a cluster": -0.84}, {"member": "2, (*O)SiF₃, bond to *O (a back bond)", "note": "Its own record lists a doubt.", "r²SCAN+rVV10": 0.05, "CCSD(T) on a cluster": 0.09, "HSE06-D3(BJ)": 0.11, "rev-vdW-DF2": 0.04, "RPBE": -0.33, "ωB97M-V on a cluster": 0.1}], "agreement": {"margin": 0.03, "all methods but RPBE and ωB97M-V on a cluster and CCSD(T) on a cluster": {"on_each_member's_sign": {"agree": 3, "disagree": 0}, "on_each_pair's_order": {"agree": 3, "disagree": 0}}, "all methods": {"on_each_member's_sign": {"agree": 2, "disagree": 1}, "on_each_pair's_order": {"agree": 3, "disagree": 0}}, "HSE06-D3(BJ) against r²SCAN+rVV10": {"on_each_member's_sign": {"agree": 3, "disagree": 0}, "on_each_pair's_order": {"agree": 3, "disagree": 0}, "mean_difference": 0.0667, "mean_absolute_difference_as_percent_of_the_mean_size": 6.8, "mean_absolute_difference_in_changes_between_members_as_percent_of_their_mean_size": 1.0}, "rev-vdW-DF2 against r²SCAN+rVV10": {"on_each_member's_sign": {"agree": 3, "disagree": 0}, "on_each_pair's_order": {"agree": 3, "disagree": 0}, "mean_difference": 0.12, "mean_absolute_difference_as_percent_of_the_mean_size": 12.9, "mean_absolute_difference_in_changes_between_members_as_percent_of_their_mean_size": 16.0}, "RPBE against r²SCAN+rVV10": {"on_each_member's_sign": {"agree": 2, "disagree": 1}, "on_each_pair's_order": {"agree": 3, "disagree": 0}, "mean_difference": 0.16, "mean_absolute_difference_as_percent_of_the_mean_size": 42.0, "mean_absolute_difference_in_changes_between_members_as_percent_of_their_mean_size": 49.0}, "ωB97M-V on a cluster against r²SCAN+rVV10": {"on_each_member's_sign": {"agree": 2, "disagree": 0}, "on_each_pair's_order": {"agree": 1, "disagree": 0}, "mean_difference": 0.05, "mean_absolute_difference_as_percent_of_the_mean_size": 10.6, "mean_absolute_difference_in_changes_between_members_as_percent_of_their_mean_size": 0.0}}}]}